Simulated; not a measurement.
{"material": "amorphous SiO₂/largely crystalline HfO₂ with an oxide layer of 75% Sr and 25% Ti", "family": "dipole layers between amorphous silica and largely crystalline hafnia", "design": {"dopant": "Ti", "codopant": "Sr", "share": 75}, "added_cations_1e14_per_cm2": {"Sr": 5.44, "Ti": 1.81}, "method": "Learned potentials made this structure. NEP89 quenched the two films, and PET-MAD relaxed them, and then, with every mass set to 25 u, melted the middle of the stack at 5000 K, held it at 3200 K for 4.5 ps, cooled it to 1400 K in 9 ps and then to 100 K, and relaxed it. r²SCAN at 500 eV (PAW, Γ point, dipole correction) then relaxed it for up to 12 steps, towards 0.12 eV/Å. Atoms tagged 0 stayed where the potentials put them, and those tagged 2 moved as one body. The undoped stacks' and crystalline oxides' values were calculated beforehand in the DFT code, with the same PAW files. A threshold shift is the vacuum step of a blank, which is the same stack with a layer of HfO₂, less this stack's.", "check_against_measurements": "This method missed its check: for six elements, differences between mean shifts were 0.32 V off, where 0.25 was allowed and predicting no change gives 0.44. That supports a large change's direction, and not its size. The other quantities are unchecked. Measured with Sr alone, in other stacks: the most negative of five caps of unknown dose (Kirsch et al., Applied Physics Letters, 2008), whose shifts were 0.25 to 0.6 V in size (Sivasubramani et al., VLSI Symposium 2007). Measured with Ti alone, in other stacks: about +0.25 V for 1 nm of its oxide (Maeng et al., Applied Physics Letters 96, 082905, 2010).", "limits": "There is no silicon channel, gate metal or fixed charge, and the layer was put at the interface by hand. The potentials have no explicit long-range electrostatics. PET-MAD's energies favour large dipoles more than r²SCAN's do, so it probably exaggerates differences between layers. The slab's free faces can set its gap. The melt's height is fixed by an assumed volume for each oxide, which the added thickness mostly repeats.", "note": "This is one small glass. Its step scatters from glass to glass by 0.6 to 1.2 V, depending on the layer, so only the mean of many is a prediction. A state's shares are as the DFT code divides it among the atoms, and another division would give other shares.", "zero_of_the_shifts": "The blank only adds HfO₂ to HfO₂, which should shift nothing, yet its vacuum step lies 0.26 ± 0.05 V from that of the stack with no layer, for an unknown cause. So the zero of these shifts is unsure by about that much, and those from the blank were mostly more negative than the measured ones.", "threshold_shift_of_all_cells_V": {"mean": -0.927, "standard_error": 0.08, "cells": 128, "mean_from_the_stack_with_no_layer": -0.662}, "r2SCAN": {"vacuum_step_hafnia_less_silica_eV": -0.84, "slab_gap_eV": 3.302, "highest_filled_state_shares": {"O": 0.93, "Si": 0.03, "Hf": 0.01, "Sr": 0.01, "Ti": 0.03}, "lowest_empty_state_shares": {"O": 0.2, "Si": 0.0, "Hf": 0.04, "Sr": 0.0, "Ti": 0.76}, "threshold_shift_V": -0.705, "largest_force_left_eV_per_angstrom": 0.111, "dopants": {"Sr": {"effective_coordination_number": 5.48, "oxygen_bond_angstrom": 2.528, "share_of_its_oxygens_on_Si": 0.57, "share_of_its_oxygens_on_Hf": 0.54}, "Ti": {"effective_coordination_number": 4.52, "oxygen_bond_angstrom": 1.92, "share_of_its_oxygens_on_Si": 0.09, "share_of_its_oxygens_on_Hf": 0.82}}, "Si_O_Si_bridges": 45, "oxygens_on_one_Si": 8, "O_O_bonds": 0}, "structure_from_the_learned_potentials": {"cell_angstrom": [10.5, 10.5, 29.0], "elements": "O Si Si Si O O O Si O O O O O O O Si O O Si Si O O Si O O Si O O Si O Si O Si O Si O O O Si O O O O O Si Si O O O Si O O O O Si O O Si O O O O O Si O Si O Si Si Si O O O O O Hf O Hf O O Hf Hf Hf Hf Hf O O O Hf O O O O Hf O Hf O O O O O O O O O O O O O Hf O Hf Hf O Hf Hf O O O O Hf Hf O O O Hf O O Hf O Hf Hf Hf O O O Hf O O O O Hf O O Sr O O O O Sr Sr Ti O O O Ti Sr O O Sr O Sr", "tags": "111010100110101011000100100011101000011111101111011010101000010100111010111121111111212121222221221212221222122122211111211122211122221122122121111111111111111111", "positions_angstrom": [[2.959, 9.868, 11.714], [6.761, 8.572, 10.558], [4.49, 9.626, 12.265], [6.634, 8.382, 7.557], [2.958, 9.808, 15.316], [3.826, 2.789, 8.872], [0.571, 0.451, 12.238], [9.465, 2.589, 8.324], [0.504, 2.255, 7.861], [1.112, 8.472, 13.036], [0.666, 8.875, 10.502], [0.215, 10.23, 7.818], [3.365, 1.875, 13.857], [9.564, 5.928, 6.137], [5.276, 8.938, 11.022], [0.152, 10.073, 6.183], [0.588, 5.623, 13.416], [6.531, 4.768, 11.559], [8.408, 1.641, 5.888], [4.251, 2.934, 7.332], [5.741, 6.997, 7.558], [4.169, 2.841, 11.414], [5.97, 5.375, 7.479], [7.142, 5.053, 6.416], [7.127, 6.964, 10.413], [5.689, 0.572, 6.15], [8.088, 7.968, 7.013], [10.138, 7.206, 8.448], [0.366, 1.836, 11.098], [2.382, 6.768, 11.888], [6.107, 5.704, 10.27], [8.391, 1.663, 7.522], [3.016, 6.294, 10.482], [6.766, 9.087, 8.999], [2.854, 0.858, 6.195], [1.548, 0.157, 5.523], [4.211, 0.313, 5.48], [1.07, 0.778, 9.995], [0.648, 7.463, 9.691], [5.765, 3.047, 13.402], [4.645, 6.359, 10.347], [1.648, 2.851, 10.958], [2.2, 7.138, 9.325], [4.683, 4.481, 7.033], [1.38, 9.571, 11.807], [4.551, 2.071, 12.782], [5.182, 0.618, 12.47], [8.823, 2.493, 15.059], [3.076, 2.492, 6.27], [6.983, 6.648, 15.134], [0.105, 6.461, 10.883], [6.43, 4.784, 8.915], [7.774, 9.122, 11.733], [9.149, 4.119, 7.928], [8.437, 8.631, 13.173], [2.651, 0.53, 7.806], [4.627, 8.771, 13.578], [9.586, 7.378, 6.914], [9.504, 0.503, 5.489], [8.792, 3.213, 5.489], [6.974, 1.133, 5.299], [2.769, 4.781, 10.049], [6.045, 9.573, 6.644], [3.082, 3.241, 10.283], [5.433, 1.809, 7.186], [8.686, 4.574, 6.434], [9.582, 2.448, 9.984], [5.806, 4.684, 13.057], [0.607, 6.918, 12.471], [1.196, 0.878, 8.439], [6.962, 5.267, 14.138], [10.424, 8.464, 6.017], [10.118, 2.682, 18.081], [1.326, 6.821, 16.208], [1.361, 2.602, 20.061], [8.386, 6.608, 18.297], [10.151, 1.242, 21.886], [3.172, 4.056, 19.536], [4.937, 7.846, 20.0], [6.742, 0.165, 17.964], [9.972, 1.313, 14.067], [10.166, 4.08, 19.569], [1.304, 1.381, 18.471], [6.673, 9.246, 19.557], [6.651, 5.021, 23.274], [6.656, 7.95, 18.028], [4.902, 8.973, 23.639], [4.924, 5.161, 19.808], [4.902, 7.605, 22.168], [8.386, 7.847, 19.996], [3.146, 3.771, 21.688], [6.65, 6.489, 21.88], [10.154, 3.77, 21.692], [10.15, 5.02, 23.277], [3.148, 1.242, 21.883], [8.44, 1.311, 18.476], [4.898, 3.724, 23.639], [1.403, 8.97, 23.64], [10.124, 8.071, 18.113], [10.15, 6.49, 21.884], [1.252, 10.346, 19.819], [1.403, 3.723, 23.651], [1.4, 0.913, 23.701], [8.4, 0.916, 23.7], [10.04, 2.531, 12.428], [8.397, 6.168, 23.698], [6.658, 3.769, 21.691], [4.902, 0.914, 23.693], [5.536, 6.844, 15.85], [4.901, 2.355, 22.168], [6.658, 9.018, 21.685], [4.827, 1.367, 18.3], [1.4, 7.605, 22.166], [1.399, 6.166, 23.698], [8.401, 7.607, 22.166], [1.516, 6.631, 18.192], [8.391, 2.586, 20.044], [3.249, 5.447, 17.962], [8.508, 10.33, 19.836], [2.957, 0.209, 17.962], [10.151, 10.267, 23.272], [3.091, 9.246, 19.537], [3.278, 7.963, 18.005], [10.147, 5.483, 17.986], [3.152, 6.49, 21.884], [6.653, 10.27, 23.27], [10.153, 9.019, 21.684], [8.4, 5.136, 19.775], [6.648, 4.023, 19.574], [4.866, 10.358, 19.665], [1.4, 2.358, 22.175], [8.403, 2.359, 22.173], [3.15, 10.266, 23.27], [8.406, 3.724, 23.65], [3.042, 2.654, 18.068], [10.129, 0.154, 17.935], [3.15, 5.019, 23.275], [6.654, 1.241, 21.881], [6.702, 2.634, 18.057], [4.902, 6.167, 23.701], [8.404, 8.973, 23.642], [4.958, 6.605, 18.312], [3.15, 9.018, 21.683], [4.9, 2.625, 19.971], [0.488, 9.066, 15.903], [4.744, 1.332, 16.213], [9.418, 7.392, 12.875], [8.274, 6.429, 16.104], [9.09, 9.922, 13.994], [9.193, 4.644, 11.636], [5.531, 9.383, 15.747], [2.973, 0.999, 15.458], [1.43, 7.868, 19.955], [1.43, 5.118, 19.71], [6.649, 5.37, 17.992], [10.148, 9.248, 19.549], [3.185, 6.966, 14.343], [4.431, 5.351, 13.236], [7.296, 8.017, 14.23], [10.279, 4.978, 15.572], [1.013, 1.214, 15.401], [6.619, 3.197, 15.744]]}, "structure_after_r2SCAN": {"cell_angstrom": [10.5, 10.5, 29.0], "elements": "O Si Si Si O O O Si O O O O O O O Si O O Si Si O O Si O O Si O O Si O Si O Si O Si O O O Si O O O O O Si Si O O O Si O O O O Si O O Si O O O O O Si O Si O Si Si Si O O O O O Hf O Hf O O Hf Hf Hf Hf Hf O O O Hf O O O O Hf O Hf O O O O O O O O O O O O O Hf O Hf Hf O Hf Hf O O O O Hf Hf O O O Hf O O Hf O Hf Hf Hf O O O Hf O O O O Hf O O Sr O O O O Sr Sr Ti O O O Ti Sr O O Sr O Sr", "tags": "111010100110101011000100100011101000011111101111011010101000010100111010111121111111212121222221221212221222122122211111211122211122221122122121111111111111111111", "positions_angstrom": [[2.898, 9.765, 11.667], [6.732, 8.562, 10.538], [4.392, 9.441, 12.24], [6.634, 8.382, 7.557], [2.911, 9.778, 14.933], [3.826, 2.789, 8.872], [0.538, 0.363, 12.22], [9.465, 2.589, 8.324], [0.504, 2.255, 7.861], [1.035, 8.363, 12.982], [0.647, 8.826, 10.452], [0.215, 10.23, 7.818], [3.23, 1.966, 13.802], [9.564, 5.928, 6.137], [5.25, 8.979, 10.952], [0.152, 10.073, 6.183], [0.474, 5.43, 13.205], [6.492, 4.632, 11.413], [8.408, 1.641, 5.888], [4.251, 2.934, 7.332], [5.741, 6.997, 7.558], [4.14, 2.507, 11.327], [5.97, 5.375, 7.479], [7.142, 5.053, 6.416], [7.089, 6.948, 10.434], [5.689, 0.572, 6.15], [8.088, 7.968, 7.013], [10.138, 7.206, 8.448], [0.354, 1.787, 11.112], [2.316, 6.687, 11.861], [6.075, 5.696, 10.245], [8.391, 1.663, 7.522], [3.01, 6.228, 10.482], [6.766, 9.087, 8.999], [2.854, 0.858, 6.195], [1.548, 0.157, 5.523], [4.211, 0.313, 5.48], [1.074, 0.756, 9.994], [0.658, 7.411, 9.662], [5.762, 2.853, 13.251], [4.628, 6.378, 10.334], [1.608, 2.834, 10.972], [2.2, 7.047, 9.304], [4.683, 4.481, 7.033], [1.329, 9.478, 11.784], [4.467, 1.906, 12.783], [5.039, 0.389, 12.726], [8.723, 2.27, 15.018], [3.076, 2.492, 6.27], [6.94, 6.474, 14.881], [0.07, 6.397, 10.8], [6.43, 4.784, 8.915], [7.767, 9.115, 11.68], [9.149, 4.119, 7.928], [8.407, 8.534, 13.083], [2.651, 0.53, 7.806], [4.526, 8.379, 13.386], [9.586, 7.378, 6.914], [9.504, 0.503, 5.489], [8.792, 3.213, 5.489], [6.974, 1.133, 5.299], [2.841, 4.699, 10.11], [6.045, 9.573, 6.644], [3.071, 3.141, 10.299], [5.433, 1.809, 7.186], [8.686, 4.574, 6.434], [9.567, 2.414, 9.979], [5.746, 4.468, 12.866], [0.545, 6.806, 12.389], [1.196, 0.878, 8.439], [6.903, 5.117, 13.887], [10.424, 8.464, 6.017], [10.054, 2.456, 17.645], [1.25, 6.553, 15.849], [1.338, 2.34, 19.568], [8.367, 6.373, 17.913], [10.113, 0.996, 21.428], [3.128, 3.784, 19.058], [4.897, 7.599, 19.538], [6.685, -0.097, 17.548], [9.939, 1.166, 14.049], [10.124, 3.818, 19.148], [1.222, 1.15, 17.933], [6.637, 8.996, 19.127], [6.613, 4.775, 22.816], [6.653, 7.692, 17.616], [4.865, 8.727, 23.181], [4.876, 4.909, 19.343], [4.865, 7.359, 21.71], [8.352, 7.632, 19.57], [3.109, 3.524, 21.231], [6.613, 6.242, 21.422], [10.117, 3.524, 21.234], [10.113, 4.773, 22.819], [3.111, 0.995, 21.425], [8.389, 1.071, 18.028], [4.86, 3.477, 23.181], [1.366, 8.723, 23.182], [10.086, 7.815, 17.716], [10.112, 6.243, 21.426], [1.208, 10.096, 19.293], [1.365, 3.476, 23.193], [1.362, 0.666, 23.243], [8.363, 0.67, 23.242], [10.007, 2.443, 12.447], [8.36, 5.921, 23.24], [6.62, 3.522, 21.233], [4.864, 0.668, 23.235], [5.474, 6.594, 15.584], [4.864, 2.108, 21.71], [6.621, 8.772, 21.227], [4.826, 1.114, 17.927], [1.362, 7.358, 21.708], [1.362, 5.92, 23.24], [8.364, 7.36, 21.708], [1.475, 6.369, 17.818], [8.375, 2.352, 19.6], [3.209, 5.198, 17.495], [8.458, 10.112, 19.406], [2.957, -0.014, 17.507], [10.113, 10.02, 22.814], [3.054, 9.005, 19.079], [3.254, 7.738, 17.527], [10.118, 5.241, 17.618], [3.115, 6.244, 21.426], [6.616, 10.023, 22.812], [10.115, 8.772, 21.226], [8.354, 4.904, 19.371], [6.612, 3.799, 19.163], [4.826, 10.104, 19.261], [1.362, 2.111, 21.717], [8.365, 2.112, 21.715], [3.112, 10.02, 22.812], [8.368, 3.478, 23.192], [2.993, 2.42, 17.525], [10.035, -0.11, 17.489], [3.112, 4.772, 22.817], [6.617, 0.994, 21.423], [6.643, 2.358, 17.722], [4.865, 5.92, 23.243], [8.367, 8.726, 23.184], [4.924, 6.357, 17.852], [3.112, 8.772, 21.226], [4.812, 2.388, 19.539], [0.528, 8.816, 15.558], [4.82, 1.153, 15.864], [9.374, 7.291, 12.79], [8.265, 6.206, 15.772], [9.067, 9.784, 13.944], [9.164, 4.545, 11.519], [5.448, 9.236, 15.424], [2.971, 0.922, 15.345], [1.435, 7.621, 19.518], [1.411, 4.857, 19.289], [6.625, 5.08, 17.54], [10.085, 9.035, 19.111], [3.174, 6.604, 14.256], [4.328, 5.047, 12.998], [7.214, 7.892, 14.054], [10.25, 4.642, 15.289], [0.971, 1.129, 15.414], [6.535, 3.146, 15.553]]}, "run_times": ["melt and quench of 2 cells with the learned potential PET-MAD, 64 runs (162 atoms): 2,042 to 5,028 s each on 4 vCPUs (AMD EPYC, Intel Xeon).", "r²SCAN relaxation, 128 runs (162 atoms): 118 to 1,230 s each on 16 vCPUs (AMD EPYC, Intel Xeon).", "HSE06 single point, 4 runs (162 atoms): 370 to 527 s each on 16 vCPUs (AMD EPYC)."]}